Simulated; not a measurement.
{"formula": "La2MgPt4Sn3", "space_group": "P-4m2", "property": "Mössbauer parameters", "of": {"nucleus": "119Sn"}, "method": {"name": "r²SCAN", "program": "dft", "known_error": "In our tests its isomer shifts missed 27 measured ones by 0.12 mm/s on average, and its splittings were typically a quarter off, and too large for tin(II)."}, "notes": ["The parameters are for atoms at rest. Velocities are for the γ ray of 23.87 keV. The splitting has the sign of eQVzz, for the excited level's tabulated quadrupole moment Q of −132 mb (Stone, IAEA, INDC(NDS)-0833, 2021). A site's number counts its element's sites in the structure's order.", "The isomer shift is against CaSnO₃ or SnO₂, from the density at the nucleus by a straight line that is fitted to the measured shifts of 27 sites. How well it ranks similar crystals hasn't been tested.", "Spin–orbit coupling is left out, which can move the gradients at and beside Pt and Sn. In our tests it moved some heavy elements' by next to nothing, and Bi's in Bi₂Se₃ by over half."], "values": {"sites": {"Sn1": {"isomer_shift_mm_per_s": 1.51, "quadrupole_splitting_mm_per_s": -0.19, "Vzz_1e21_V_per_m2": 2.26, "asymmetry": 0, "Vzz_axis": "along c"}, "Sn2": {"isomer_shift_mm_per_s": 1.56, "quadrupole_splitting_mm_per_s": 0.16, "Vzz_1e21_V_per_m2": -1.8, "asymmetry": 0.74, "Vzz_axis": "along c (towards a neighbouring Pt)"}}, "mean_isomer_shift_mm_per_s": 1.54}, "structure": {"cell": {"a": 4.576, "c": 10.713}, "sites": [["La", "2g", 0, 0.5, 0.2571], ["Mg", "1a", 0, 0, 0], ["Pt", "1c", 0.5, 0.5, 0.5], ["Pt", "1d", 0, 0, 0.5], ["Pt", "2g", 0, 0.5, 0.8708], ["Sn", "1b", 0.5, 0.5, 0], ["Sn", "2g", 0, 0.5, 0.6282]], "relaxed_in": "r²SCAN", "starting_structure": "a calculated one from the Alexandria database"}, "ground_state": {"method": "r²SCAN", "program": "dft", "energy_above_hull_meV_per_atom": 44, "magnetic_order": "none"}, "notes_on_the_results": {"notes": ["By Löwdin's projections, Sn1's valence shell holds 1.44 s and 3.25 p electrons, of which the p orbital along the axis of Vzz holds 1.01 electrons, and the two across it 1.12 each on average; Sn2's valence shell holds 1.39 s and 2.90 p electrons, of which the p orbital along the axis of Vzz holds 0.95 electrons, and the two across it 0.98 each on average. These counts move charge from anions to cations, so they compare only between sites with like neighbours, and to about 0.03 electron. In our tests an imbalance of under 0.2 electron followed the gradient poorly. In a few test crystals an s electron was worth about +3.6 mm/s of shift, and a p electron −0.4."]}, "run_times": {"this_property": ["r²SCAN single point with electric field gradients (10 atoms, 1,690 k-points): 42 s on 16 vCPUs (AMD EPYC).", "r²SCAN single point with electric field gradients (10 atoms, 784 k-points): 56 s on 4 vCPUs (Intel Xeon).", "r²SCAN single point (10 atoms, 384 k-points): 50 s on 4 vCPUs (AMD EPYC).", "Together these used 18 vCPU-minutes."]}}